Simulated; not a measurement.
{"series": "Ions by the loss of CO from Mo(C4H6)(CO)ₙ, in the gas", "what_changes": "the number of CO ligands, n", "about": "These values are gathered from the members' own records, and the series may have further members that aren't given here. A pair of members is compared in the methods that have both. The methods disagree on it if two put it in opposite orders, each by more than any stated margin, and it's otherwise too close to tell if one is within that margin. Signs are counted likewise. A percentage is null where the mean size is within the margin. Agreement between methods doesn't show that they're right.", "quantities": [{"quantity": "the threshold at 0 K of dissociative ionisation, in eV", "methods_and_checks": ["A threshold is the least energy that an electron has to bring for the parts at rest, with no barrier or resonance calculated, and a negative one means that the step gives out energy. Single points in PySCF, in a triple-zeta basis with diffuse functions (quadruple zeta for CCSD(T)), on ωB97X-D3(BJ) structures, with a shared spin–orbit shift and, unless the value is vertical, zero-point energy. A member may never have been made. Each ion has the lowest form that any start reached. Other isomers weren't searched for, and may lie lower. The check that follows covers only the members that are marked as within it. On 16 measured thresholds of dissociative ionisation (of halomethanes, three hydrides and three carbonyls), ωB97M-V is off by a mean of 0.25 eV (2.1%), which passes the limit of 3% that was set beforehand, as do its trends."], "members": [{"member": "e⁻ + Mo(C4H6)(CO) → Mo(C4H6)⁺ + CO + 2 e⁻", "note": "CCSD(T) is unsure, since its triples move it by 0.66 eV for this value.", "ωB97M-V": 7.65, "PBE0-D3(BJ)": 7.93, "r²SCAN-D4": 8.1, "B2GP-PLYP-D3(BJ)": 8.18, "CCSD(T)": 7.97}, {"member": "e⁻ + Mo(C4H6)(CO)2 → Mo(C4H6)(CO)⁺ + CO + 2 e⁻", "note": "The quartet of Mo(C4H6)(CO)⁺ lies too close to its doublet to be sure of its spin.", "ωB97M-V": 8.27, "PBE0-D3(BJ)": 8.66, "r²SCAN-D4": 8.82, "B2GP-PLYP-D3(BJ)": 8.8, "CCSD(T)": 8.57}, {"member": "e⁻ + Mo(C4H6)(CO)3 → Mo(C4H6)(CO)2⁺ + CO + 2 e⁻", "note": "ωB97M-V lies 0.46 eV outside the other functionals' range for this value, so the main value is unsure. In smaller compounds of transition metals where it did so, CCSD(T) usually lay towards the others. The quartet of Mo(C4H6)(CO)2⁺ lies too close to its doublet to be sure of its spin.", "ωB97M-V": 8.65, "PBE0-D3(BJ)": 9.11, "r²SCAN-D4": 9.34, "B2GP-PLYP-D3(BJ)": 9.24}, {"member": "e⁻ + Mo(C4H6)(CO)4 → Mo(C4H6)(CO)3⁺ + CO + 2 e⁻", "note": "ωB97M-V lies 0.46 eV outside the other functionals' range for this value, so the main value is unsure. In smaller compounds of transition metals where it did so, CCSD(T) usually lay towards the others.", "ωB97M-V": 8.45, "PBE0-D3(BJ)": 8.9, "r²SCAN-D4": 9.01, "B2GP-PLYP-D3(BJ)": 9.04}], "agreement": {"margin": 0.05, "all methods": {"on_each_member's_sign": {"agree": 4, "disagree": 0}, "on_each_pair's_order": {"agree": 6, "disagree": 0}}, "PBE0-D3(BJ) against ωB97M-V": {"on_each_member's_sign": {"agree": 4, "disagree": 0}, "on_each_pair's_order": {"agree": 6, "disagree": 0}, "mean_difference": 0.395, "mean_absolute_difference_as_percent_of_the_mean_size": 4.8, "mean_absolute_difference_in_changes_between_members_as_percent_of_their_mean_size": 18.9}, "r²SCAN-D4 against ωB97M-V": {"on_each_member's_sign": {"agree": 4, "disagree": 0}, "on_each_pair's_order": {"agree": 6, "disagree": 0}, "mean_difference": 0.562, "mean_absolute_difference_as_percent_of_the_mean_size": 6.8, "mean_absolute_difference_in_changes_between_members_as_percent_of_their_mean_size": 23.0}, "B2GP-PLYP-D3(BJ) against ωB97M-V": {"on_each_member's_sign": {"agree": 4, "disagree": 0}, "on_each_pair's_order": {"agree": 6, "disagree": 0}, "mean_difference": 0.56, "mean_absolute_difference_as_percent_of_the_mean_size": 6.8, "mean_absolute_difference_in_changes_between_members_as_percent_of_their_mean_size": 7.5}, "CCSD(T) against ωB97M-V": {"on_each_member's_sign": {"agree": 2, "disagree": 0}, "on_each_pair's_order": {"agree": 1, "disagree": 0}, "mean_difference": 0.31, "mean_absolute_difference_as_percent_of_the_mean_size": 3.9, "mean_absolute_difference_in_changes_between_members_as_percent_of_their_mean_size": 3.2}}}, {"quantity": "the threshold at 0 K of dissociative attachment, with the electron on what remains, in eV", "methods_and_checks": ["A threshold is the least energy that an electron has to bring for the parts at rest, with no barrier or resonance calculated, and a negative one means that the step gives out energy. Single points in PySCF, in a triple-zeta basis with diffuse functions (quadruple zeta for CCSD(T)), on ωB97X-D3(BJ) structures, with a shared spin–orbit shift and, unless the value is vertical, zero-point energy. A member may never have been made. Each ion has the lowest form that any start reached. Other isomers weren't searched for, and may lie lower. Thresholds of attachment aren't checked against measurements."], "members": [{"member": "e⁻ + Mo(C4H6)(CO) → Mo(C4H6)⁻ + CO", "note": "The methods disagree on the spin of Mo(C4H6)⁻: the quartet is lower in PBE0-D3(BJ) and B2GP-PLYP-D3(BJ), by up to 0.22 eV. The relaxed Mo(C4H6)⁻ is taken as the sextet in every method. The methods disagree on the spin of Mo(C4H6)⁻: the doublet is lower in B2GP-PLYP-D3(BJ), by up to 0.08 eV. The relaxed Mo(C4H6)⁻ is taken as the sextet in every method. Its own record has more doubts.", "ωB97M-V": 1.35, "PBE0-D3(BJ)": 1.58, "r²SCAN-D4": 1.63, "B2GP-PLYP-D3(BJ)": 1.94, "CCSD(T)": 1.48}, {"member": "e⁻ + Mo(C4H6)(CO)2 → Mo(C4H6)(CO)⁻ + CO", "note": "The quartet of Mo(C4H6)(CO)⁻ lies too close to its doublet to be sure of its spin.", "ωB97M-V": 1.02, "PBE0-D3(BJ)": 1.23, "r²SCAN-D4": 1.23, "B2GP-PLYP-D3(BJ)": 1.17, "CCSD(T)": 0.9}, {"member": "e⁻ + Mo(C4H6)(CO)3 → Mo(C4H6)(CO)2⁻ + CO", "ωB97M-V": 0.4, "PBE0-D3(BJ)": 0.57, "r²SCAN-D4": 0.6, "B2GP-PLYP-D3(BJ)": 0.56}, {"member": "e⁻ + Mo(C4H6)(CO)4 → Mo(C4H6)(CO)3⁻ + CO", "ωB97M-V": -0.33, "PBE0-D3(BJ)": -0.29, "r²SCAN-D4": -0.36, "B2GP-PLYP-D3(BJ)": -0.27}], "agreement": {"margin": 0.05, "all methods": {"on_each_member's_sign": {"agree": 4, "disagree": 0}, "on_each_pair's_order": {"agree": 6, "disagree": 0}}, "PBE0-D3(BJ) against ωB97M-V": {"on_each_member's_sign": {"agree": 4, "disagree": 0}, "on_each_pair's_order": {"agree": 6, "disagree": 0}, "mean_difference": 0.162, "mean_absolute_difference_as_percent_of_the_mean_size": 21.0, "mean_absolute_difference_in_changes_between_members_as_percent_of_their_mean_size": 10.8}, "r²SCAN-D4 against ωB97M-V": {"on_each_member's_sign": {"agree": 4, "disagree": 0}, "on_each_pair's_order": {"agree": 6, "disagree": 0}, "mean_difference": 0.165, "mean_absolute_difference_as_percent_of_the_mean_size": 23.2, "mean_absolute_difference_in_changes_between_members_as_percent_of_their_mean_size": 16.6}, "B2GP-PLYP-D3(BJ) against ωB97M-V": {"on_each_member's_sign": {"agree": 4, "disagree": 0}, "on_each_pair's_order": {"agree": 6, "disagree": 0}, "mean_difference": 0.24, "mean_absolute_difference_as_percent_of_the_mean_size": 31.0, "mean_absolute_difference_in_changes_between_members_as_percent_of_their_mean_size": 28.3}, "CCSD(T) against ωB97M-V": {"on_each_member's_sign": {"agree": 2, "disagree": 0}, "on_each_pair's_order": {"agree": 1, "disagree": 0}, "mean_difference": 0.005, "mean_absolute_difference_as_percent_of_the_mean_size": 10.5, "mean_absolute_difference_in_changes_between_members_as_percent_of_their_mean_size": 75.8}}}]}